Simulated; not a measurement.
{"formula": "WTe2", "space_group": "Pmn2_1", "property": "the optical frequencies, with the atoms that move in each", "method": {"name": "lattice dynamics at Γ, starting from the crystal as relaxed in LDA", "program": "our DFT code", "run_in": "LDA", "as_run": ["Our DFT code calculated the vibrations at Γ by perturbation theory in LDA, for the relaxed crystal."], "in_general": "The harmonic frequencies at the zone centre of the primitive cell are calculated in the ground state's own method and magnetic order, for a metal or an insulator. They leave out the longitudinal shift, anharmonicity and the rest of the zone, so they can't show that a crystal is stable. Against 15 or more crystals' measurements, r²SCAN's and HSE06's highest frequency was typically 2 or 3% off, more if soft. Our DFT code gives the force constants, or VASP the forces on displaced atoms, from which our own scripts take them. The scripts impose the crystal's symmetry and the acoustic sum rule, and find the modes."}, "notes": ["Our DFT code calculated the vibrations at Γ by perturbation theory in LDA, for the relaxed crystal."], "caution": "Some of these results are doubtful; see the notes after them.", "values": {"lowest_optical_vibration_at_Γ_in_cm⁻¹": 10, "highest_vibration_at_Γ_without_the_longitudinal_shift_in_cm⁻¹": 239}, "structure": {"cell": {"a": 3.446, "b": 6.216, "c": 13.812}, "sites": [["W", "2a", 0, 0.0429, 0], ["W", "2a", 0, 0.6017, 0.4842], ["Te", "2a", 0, 0.2064, 0.3882], ["Te", "2a", 0, 0.2991, 0.842], ["Te", "2a", 0, 0.6476, 0.0958], ["Te", "2a", 0, 0.8559, 0.6422]], "relaxed_in": "LDA", "starting_structure": "a calculated one from the Materials Project"}, "notes_on_the_results": {"notes": ["Optical vibrations at Γ in cm⁻¹, each with the element that has the largest share of its kinetic energy: 10 (57% Te), 26 (57% Te), 27 (54% Te), 76 (83% Te), 87 (84% Te), 90 (66% Te), 92 (66% Te), 114 (99% Te), 114 (100% Te), 117 (94% Te), 117 (80% Te), 119 (93% Te), 120 (80% Te), 126 (94% Te), 130 (83% Te), 132 (93% Te), 133 (91% Te), 135 (90% Te), 136 (84% Te), 158 (52% W), 158 (52% W), 161 (88% Te), 165 (87% Te), 167 (65% W), 168 (66% W), 178 (59% Te), 179 (61% Te), 213 (81% W), 213 (79% W), 216 (63% W), 218 (61% W), 239 (51% W), 239 (51% Te).", "The lowest frequency is too near zero to tell whether the crystal would distort, since for such a vibration a real one under 20 cm⁻¹ can't be told from an imaginary one.", "Each element's frequency in cm⁻¹, if one of its atoms moved in every primitive cell, all in step, with the other atoms held, as a root mean square over sites and directions: W 161 and Te 134. That leaves out the forces between an atom and its own copies, the nearest 3.4 Å away, so an atom that moved alone could be far faster. The root mean square of all the frequencies at Γ, with the three acoustic ones as zero, is 143 cm⁻¹."], "on_the_method": {"caveats": ["The lowest frequency is too near zero to tell whether the crystal would distort, since for such a vibration a real one under 20 cm⁻¹ can't be told from an imaginary one."]}}, "run_times": {"this_calculation": ["Our DFT code, LDA DFPT Γ-point phonons with their ground state (12 atoms, 288 k-points): 6.1 min on 16 vCPUs (AMD EPYC)."]}}